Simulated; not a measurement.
{"formula": "Sc3Ru3BP2", "space_group": "P-62m", "property": "optical response and colour of a metal", "method": {"name": "r²SCAN", "program": "dft", "known_error": "In our tests on 21 metals, its reflectance near 633 nm missed the measured one by 4 percentage points in the median, but by 19 to 28 in copper, TiN and AuAl₂, and in an earlier test by 38 in VN."}, "notes": ["The spectrum is that of independent particles, without local fields or spin–orbit coupling. The free electrons' damping isn't calculated, but taken as 0.1 eV. The transitions between bands are smeared by 0.1 eV, and their lifetimes, which would smooth peaks and dips, are left out.", "A reflectance is a flat surface's at normal incidence, and the colour is that of its mirror reflection in daylight. They and ε are means over polarisations. The film is free-standing and has that mean ε, and the sunlight is AM1.5G. The sphere is far smaller than the wavelength, and a value for a range is a mean over photon energy.", "The lowest plasmon is taken as the first energy at which ε₁ rises through zero with an ε₂ under 2, or under 5 if that zero is sharp. The strongest peak of energy loss can lie far higher. Over 8 eV ε₁ often grazes zero, so the plasmon can be many eV wide, and another zero could have counted. Its energy hasn't been tested against measurement."], "caution": "Some of these results are doubtful; see the notes after them.", "structure": {"cell": {"a": 6.57, "c": 3.394}, "sites": [["Sc", "3f", 0.3932, 0, 0], ["Ru", "3g", 0.7615, 0, 0.5], ["B", "1a", 0, 0, 0], ["P", "2d", "1/3", "2/3", 0.5]], "relaxed_in": "r²SCAN", "starting_structure": "a calculated one, made by putting other elements into a structure from the Materials Project or the Crystallography Open Database and relaxing it with the learned potential PET-OMat"}, "values": {"unscreened_plasma_energy_of_free_electrons_eV": 2.65, "least_unscreened_plasma_energy_over_polarisations_eV": 1.08, "polarisation_of_plasmon_and_onset": "along c", "lowest_plasmon_eV": 21.03, "interband_onset_eV": null, "reflectance_percent": {"450 nm": 49, "550 nm": 54, "633 nm": 56, "650 nm": 57}, "permittivity_at_633_nm": {"ε1": 13, "ε2": 28}, "interband_ε2": {"0.5 eV": 13, "0.75 eV": 13, "1 eV": 28, "1.25 eV": 21, "1.5 eV": 19, "2 eV": 28, "3 eV": 18, "5 eV": 10}, "colour_CIELAB": {"L*": 78, "a*": 0, "b*": 5, "C*": 5}, "sunlight_absorbed_by_an_opaque_piece_percent": 46, "daylight_through_a_10_nm_film_percent": 18, "width_of_hyperbolic_range_eV": 0.15, "absorption_of_a_small_sphere_in_water_um2_per_um3": {"400 to 700 nm": 12, "700 to 1350 nm": 2.3}, "mean_interband_ε2_from_800_to_2500_nm": 19}, "ground_state": {"method": "r²SCAN", "program": "dft", "energy_above_hull_meV_per_atom": 0, "magnetic_order": "none"}, "notes_on_the_results": {"notes": ["The free electrons' plasma energy is 2.65 eV (1.1 across c and 4.3 along c). The plasmon is given for light polarised along c, where the crystal conducts best. That polarisation's ε₁ first rises through zero at 0.61 eV, but with an ε₂ of 21 that is too damped to count as a plasmon. The lowest zero that is sharp, or has little loss, is the plasmon at 21.03 eV.", "Up to 8 eV, the mean ε₂ of the transitions between bands has local peaks of 28 at 1.0 eV, 28 at 2.0 eV and 21 at 3.6 eV. For light polarised along c, the ε₂ of the transitions between bands is already over 1 at 0.3 eV, the lowest energy that is looked at, so no onset is given. A clear window, in which it stays under 1 just above the plasmon, is looked for only where the plasmon lies under 5 eV.", "At 633 nm, by axis, ε is 21 + 34i across c and −2.3 + 16i along c. Depending on the polarisation, it reflects 58% across c and 53% along c, a contrast of 5 points.", "The absorption of a small sphere of it in water has no strong, clear peak between 0.5 and 5 eV, but rises to 49 μm² per μm³ by 5 eV. The sphere's plasmon needs ε₁ near −3.5 and a small ε₂.", "From 0.33 eV to 0.48 eV the crystal is hyperbolic: ε₁ is negative for one polarisation and positive for another, and in both larger in size than ε₂. The loss matters least at 0.44 eV, where ε is 22 + 16i across c and −44 + 33i along c. Its lower end is set by the positive ε₁, and just beyond it ε is 19 + 19i across c. Its upper end is set by the negative ε₁, and just beyond it ε is −28 + 28i along c.", "Its free electrons move almost only along one direction. Such a metal often opens a gap by a Peierls distortion, which needs a larger cell or less symmetry than the relaxation allows."]}, "run_times": {"this_property": ["r²SCAN single point with independent-particle optics (9 atoms, 637 k-points, 70 empty bands, k·p interpolation between the k-points): 43 min on 4 vCPUs (AMD EPYC)."]}}